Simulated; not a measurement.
{"formula": "Cu2O(AsO4)", "space_group": "Pnnm", "property": "band gap", "method": {"name": "HSE06, without phonons or spin–orbit coupling", "program": "dft", "known_error": "In our tests on nine magnetic oxides of copper, HSE06's gap was always wider than the measured one, by 1.4 eV on average."}, "notes": ["HSE06 can hold up moments and open a false gap in a compound of more than divalent copper that is really a metal.", "Coordinates of k are in the reciprocal axes of the conventional cell.", "The remaining notes are on the crystal's structure and ground state.", "Without a U, r²SCAN can turn an insulating oxide or halide with moments into a metal.", "r²SCAN can give a metal moments that are too large, or that the real one lacks, and can choose the wrong order."], "caution": "The crystal's structure or ground state is in some doubt; see the notes after the results.", "structure": {"cell": {"a": 8.163, "b": 8.74, "c": 5.723}, "sites": [["Cu", "4e", 0, 0, 0.2465], ["Cu", "4g", 0.3507, 0.1106, 0], ["As", "4g", 0.2653, 0.7493, 0], ["O", "4g", 0.1277, 0.068, 0], ["O", "4g", 0.3652, 0.575, 0], ["O", "4g", 0.4086, 0.891, 0], ["O", "8h", 0.152, 0.7629, 0.2438]], "relaxed_in": "r²SCAN", "starting_structure": "a calculated one from the Materials Project"}, "values": {"band_gap_eV": 0.35, "gap_type": "indirect", "valence_top_at": "Γ", "conduction_bottom_at": "zone-boundary point k = (0.5, 0, 0)", "least_direct_gap_eV": 0.44, "least_direct_gap_at": "zone-boundary point k = (0.5, 0, 0)", "sizes_of_the_largest_moments_within_atomic_spheres_μB": {"Cu": 0.57}}, "ground_state": {"method": "r²SCAN", "program": "dft", "energy_above_hull_meV_per_atom": 43, "band_gap_eV": 0.0, "magnetic_order": "antiferromagnetic"}, "notes_on_the_results": {"notes": ["The remaining notes are on the crystal's structure and ground state.", "Another structure of this formula, one from the Materials Project in space group P2_1/c, lies 5 meV per atom below the crystal."]}, "run_times": {"this_property": ["HSE06 single point with band energies, 3 runs (32 atoms, 54 k-points, spin-polarised): from 1.9 min (bands at 5 k-points) to 2.3 min (bands at 12 k-points) on 32 vCPUs (AMD EPYC), summing to 6.2 min.", "PBEsol+U single point, 2 runs (32 atoms, 8 k-points, spin-polarised): 10 to 15 s each on 4 vCPUs (Intel Xeon).", "PBEsol+U search for the lowest filling of the orbitals (32 atoms, 8 k-points, spin-polarised, light settings): 2.5 min on 4 vCPUs (Intel Xeon).", "Together these used 3.5 vCPU-hours."]}}